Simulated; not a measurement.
{"material": "amorphous SiO₂/largely crystalline HfO₂ with an oxide layer of 75% Y and 25% Ti", "family": "dipole layers between amorphous silica and largely crystalline hafnia", "design": {"dopant": "Ti", "codopant": "Y", "share": 75}, "added_cations_1e14_per_cm2": {"Ti": 1.81, "Y": 5.44}, "method": "Learned potentials made this structure. NEP89 quenched the two films, and PET-MAD relaxed them, and then, with every mass set to 25 u, melted the middle of the stack at 5000 K, held it at 3200 K for 4.5 ps, cooled it to 1400 K in 9 ps and then to 100 K, and relaxed it. r²SCAN at 500 eV (PAW, Γ point, dipole correction) then relaxed it for up to 12 steps, towards 0.12 eV/Å. Atoms tagged 0 stayed where the potentials put them, and those tagged 2 moved as one body. The undoped stacks' and crystalline oxides' values were calculated beforehand in the DFT code, with the same PAW files. A threshold shift is the vacuum step of a blank, which is the same stack with a layer of HfO₂, less this stack's.", "check_against_measurements": "This method missed its check: for six elements, differences between mean shifts were 0.32 V off, where 0.25 was allowed and predicting no change gives 0.44. That supports a large change's direction, and not its size. The other quantities are unchecked. Measured with Ti alone, in other stacks: about +0.25 V for 1 nm of its oxide (Maeng et al., Applied Physics Letters 96, 082905, 2010). Measured with Y alone, in other stacks: −0.14 V for 0.1 nm of its oxide, and −0.22 V for 0.7 nm (Zheng et al., IEEE Transactions on Electron Devices, 2022).", "limits": "There is no silicon channel, gate metal or fixed charge, and the layer was put at the interface by hand. The potentials have no explicit long-range electrostatics. PET-MAD's energies favour large dipoles more than r²SCAN's do, so it probably exaggerates differences between layers. The slab's free faces can set its gap. The melt's height is fixed by an assumed volume for each oxide, which the added thickness mostly repeats.", "note": "This is one small glass. Its step scatters from glass to glass by 0.6 to 1.2 V, depending on the layer, so only the mean of many is a prediction. A state's shares are as the DFT code divides it among the atoms, and another division would give other shares.", "zero_of_the_shifts": "The blank only adds HfO₂ to HfO₂, which should shift nothing, yet its vacuum step lies 0.26 ± 0.05 V from that of the stack with no layer, for an unknown cause. So the zero of these shifts is unsure by about that much, and those from the blank were mostly more negative than the measured ones. This layer's mean shift is negative from the blank and positive from the stack with no layer, so the calculation doesn't show which way it moves a threshold.", "threshold_shift_of_all_cells_V": {"mean": -0.217, "standard_error": 0.07, "cells": 128, "mean_from_the_stack_with_no_layer": 0.047}, "r2SCAN": {"vacuum_step_hafnia_less_silica_eV": -0.113, "slab_gap_eV": 3.422, "highest_filled_state_shares": {"Si": 0.0, "O": 0.96, "Hf": 0.04, "Y": 0.0, "Ti": 0.0}, "lowest_empty_state_shares": {"Si": 0.01, "O": 0.23, "Hf": 0.03, "Y": 0.04, "Ti": 0.7}, "threshold_shift_V": -1.799, "largest_force_left_eV_per_angstrom": 0.106, "dopants": {"Ti": {"effective_coordination_number": 4.23, "oxygen_bond_angstrom": 1.854, "share_of_its_oxygens_on_Si": 0.56, "share_of_its_oxygens_on_Hf": 0.33}, "Y": {"effective_coordination_number": 5.33, "oxygen_bond_angstrom": 2.287, "share_of_its_oxygens_on_Si": 0.46, "share_of_its_oxygens_on_Hf": 0.64}}, "Si_O_Si_bridges": 38, "oxygens_on_one_Si": 20, "O_O_bonds": 0}, "structure_from_the_learned_potentials": {"cell_angstrom": [10.5, 10.5, 29.0], "elements": "Si Si O O O O Si Si O Si Si Si O O Si O O O O O Si Si Si O Si Si O O Si Si O Si O O O O O Si Si O O O O O O O O O O O Si O Si O O O Si O O O Si O O O O O O O O Si Si O O O O O O O O Hf Hf O Hf Hf O O Hf O O Hf Hf O O O Hf O O O O O O O Hf O O Hf Hf Hf Hf O O Hf Hf O O O Hf Hf O O O O O O Hf O O Hf Hf O O O O Hf O O Hf O O O Hf O Hf O Y Y Y Ti Y O O Y O O O O O O Y O O O O Ti O", "tags": "010100010111011111010101011000001110111100011011101101011010000110011010122222112222222112211212121211111112222112212221112122121212211111221111111111111111111111111", "positions_angstrom": [[0.085, 1.847, 6.176], [1.082, 8.235, 9.225], [5.733, 1.923, 8.838], [7.359, 3.052, 13.442], [9.48, 2.924, 5.544], [9.494, 8.159, 6.115], [8.336, 3.964, 6.171], [0.233, 9.225, 11.94], [6.788, 7.422, 5.886], [3.644, 2.766, 11.362], [6.359, 2.062, 10.399], [1.136, 9.59, 14.823], [6.843, 3.628, 5.597], [3.291, 6.597, 11.156], [4.247, 7.908, 11.118], [2.761, 9.708, 14.726], [5.634, 7.629, 11.874], [9.573, 10.346, 11.527], [8.656, 5.58, 6.067], [5.893, 9.776, 15.345], [0.212, 9.227, 6.467], [7.664, 4.05, 12.221], [4.4, 2.756, 8.443], [9.176, 4.585, 12.272], [8.275, 7.118, 6.547], [8.658, 7.753, 9.567], [1.216, 9.082, 10.595], [4.267, 8.167, 5.104], [3.259, 9.254, 5.854], [3.869, 7.798, 8.223], [1.657, 8.867, 5.743], [5.261, 3.991, 5.858], [6.979, 1.821, 15.684], [8.055, 7.0, 10.86], [1.407, 5.466, 12.522], [4.216, 2.88, 5.232], [3.643, 9.19, 11.881], [4.047, 3.584, 17.083], [3.816, 8.558, 17.568], [3.536, 3.171, 9.756], [1.594, 2.156, 5.626], [10.28, 0.24, 5.98], [2.362, 7.375, 8.65], [4.683, 8.117, 9.567], [8.512, 10.179, 14.84], [8.092, 7.309, 8.168], [8.652, 1.408, 9.318], [0.952, 10.024, 13.177], [7.285, 3.367, 10.74], [3.715, 9.208, 7.425], [7.082, 6.976, 12.208], [8.355, 9.321, 9.573], [5.203, 6.975, 5.783], [6.756, 5.407, 12.472], [8.313, 3.641, 7.752], [7.108, 0.703, 11.075], [8.514, 0.203, 10.369], [0.012, 2.103, 7.777], [10.265, 7.235, 9.528], [4.516, 6.73, 7.223], [3.172, 1.799, 5.903], [5.078, 5.465, 5.158], [3.427, 1.845, 7.514], [3.598, 4.146, 12.187], [10.035, 3.72, 9.678], [3.462, 0.288, 5.347], [4.916, 3.97, 7.47], [5.749, 9.971, 19.884], [5.15, 2.17, 11.443], [9.313, 2.744, 8.645], [3.039, 5.635, 12.484], [0.502, 9.185, 8.085], [8.224, 9.275, 20.201], [4.39, 4.266, 22.083], [1.913, 2.511, 23.841], [4.722, 6.016, 23.895], [9.972, 2.509, 23.895], [1.913, 6.013, 23.842], [9.563, 8.582, 17.427], [5.633, 6.1, 17.712], [3.279, 9.513, 22.368], [7.162, 9.514, 23.839], [5.867, 7.762, 23.469], [0.615, 4.258, 23.47], [4.389, 0.764, 22.084], [1.862, 7.764, 21.882], [0.614, 7.759, 23.469], [10.316, 7.729, 12.328], [9.563, 0.829, 18.263], [0.618, 0.759, 23.471], [8.53, 9.512, 22.368], [8.361, 2.569, 20.19], [9.617, 2.674, 15.759], [9.642, 0.76, 22.083], [0.353, 3.931, 16.68], [7.112, 7.759, 21.882], [4.394, 7.682, 18.847], [1.913, 9.511, 23.841], [0.621, 6.558, 19.156], [7.164, 6.014, 23.842], [2.68, 1.617, 11.953], [2.183, 0.944, 18.63], [5.539, 3.961, 20.05], [4.256, 4.489, 18.508], [3.57, 2.688, 20.282], [2.119, 7.757, 19.78], [8.796, 4.322, 19.167], [3.278, 6.015, 22.368], [5.864, 0.762, 23.47], [4.721, 9.512, 23.895], [7.16, 2.511, 23.84], [0.759, 10.254, 18.118], [9.456, 7.774, 19.2], [9.972, 6.01, 23.893], [1.862, 4.262, 21.885], [0.438, 9.078, 19.74], [8.529, 2.509, 22.369], [8.529, 6.01, 22.368], [4.719, 2.516, 23.896], [5.855, 1.964, 19.597], [2.983, 6.03, 20.348], [7.128, 7.482, 18.346], [9.64, 4.258, 22.084], [7.188, 0.287, 17.638], [3.279, 2.514, 22.368], [7.112, 0.761, 21.884], [0.187, 3.689, 18.741], [5.864, 4.263, 23.471], [7.486, 0.71, 19.643], [7.109, 4.264, 21.885], [5.75, 5.979, 20.048], [1.862, 0.764, 21.883], [9.64, 7.761, 22.081], [6.211, 8.02, 20.018], [4.545, 2.045, 17.15], [6.855, 4.364, 18.42], [4.007, 0.739, 19.482], [8.666, 6.025, 20.2], [4.39, 7.764, 22.081], [9.972, 9.51, 23.894], [8.869, 0.918, 16.341], [8.968, 5.999, 14.717], [0.238, 6.354, 14.068], [3.186, 9.54, 20.304], [6.898, 0.803, 13.698], [7.522, 4.325, 15.567], [8.38, 7.993, 15.649], [3.208, 0.095, 13.013], [2.102, 4.235, 19.543], [7.38, 7.85, 13.512], [0.519, 0.072, 15.984], [10.457, 5.339, 10.87], [5.08, 4.498, 16.21], [2.411, 3.646, 17.122], [3.656, 6.402, 13.722], [9.062, 4.84, 17.191], [6.654, 6.48, 15.923], [2.215, 8.623, 17.787], [5.175, 7.68, 14.54], [4.718, 0.678, 13.553], [4.298, 7.48, 16.476], [1.041, 5.22, 15.405], [4.408, 10.061, 17.613], [5.724, 0.597, 16.576], [0.421, 8.138, 14.971]]}, "structure_after_r2SCAN": {"cell_angstrom": [10.5, 10.5, 29.0], "elements": "Si Si O O O O Si Si O Si Si Si O O Si O O O O O Si Si Si O Si Si O O Si Si O Si O O O O O Si Si O O O O O O O O O O O Si O Si O O O Si O O O Si O O O O O O O O Si Si O O O O O O O O Hf Hf O Hf Hf O O Hf O O Hf Hf O O O Hf O O O O O O O Hf O O Hf Hf Hf Hf O O Hf Hf O O O Hf Hf O O O O O O Hf O O Hf Hf O O O O Hf O O Hf O O O Hf O Hf O Y Y Y Ti Y O O Y O O O O O O Y O O O O Ti O", "tags": "010100010111011111010101011000001110111100011011101101011010000110011010122222112222222112211212121211111112222112212221112122121212211111221111111111111111111111111", "positions_angstrom": [[0.085, 1.847, 6.176], [1.08, 8.238, 9.226], [5.733, 1.923, 8.838], [7.515, 2.845, 13.411], [9.48, 2.924, 5.544], [9.494, 8.159, 6.115], [8.336, 3.964, 6.171], [0.226, 9.176, 11.988], [6.788, 7.422, 5.886], [3.687, 2.608, 11.358], [6.401, 2.011, 10.388], [1.406, 9.458, 14.766], [6.843, 3.628, 5.597], [3.601, 6.193, 11.012], [4.36, 7.622, 11.057], [3.022, 9.64, 14.592], [5.772, 7.511, 11.811], [9.526, 10.321, 11.654], [8.656, 5.58, 6.067], [6.07, 9.611, 15.264], [0.212, 9.227, 6.467], [7.778, 3.889, 12.218], [4.4, 2.756, 8.443], [9.277, 4.46, 12.294], [8.275, 7.118, 6.547], [8.714, 7.689, 9.563], [1.127, 9.105, 10.581], [4.267, 8.167, 5.104], [3.259, 9.254, 5.854], [3.869, 7.798, 8.223], [1.657, 8.867, 5.743], [5.261, 3.991, 5.858], [7.274, 1.538, 15.669], [8.159, 6.843, 10.822], [1.511, 5.499, 12.389], [4.216, 2.88, 5.232], [3.501, 8.748, 11.801], [4.238, 3.272, 16.902], [4.094, 8.276, 17.532], [3.54, 3.102, 9.778], [1.594, 2.156, 5.626], [10.28, 0.24, 5.98], [2.362, 7.375, 8.65], [4.745, 8.033, 9.534], [8.765, 9.878, 14.842], [8.092, 7.309, 8.168], [8.752, 1.362, 9.335], [1.026, 9.926, 13.192], [7.408, 3.256, 10.714], [3.715, 9.208, 7.425], [7.194, 6.809, 12.183], [8.472, 9.259, 9.626], [5.203, 6.975, 5.783], [6.848, 5.242, 12.428], [8.313, 3.641, 7.752], [7.112, 0.619, 10.999], [8.563, 0.166, 10.391], [0.012, 2.103, 7.777], [10.308, 7.182, 9.469], [4.516, 6.73, 7.223], [3.172, 1.799, 5.903], [5.078, 5.465, 5.158], [3.427, 1.845, 7.514], [3.476, 3.876, 12.308], [10.049, 3.739, 9.644], [3.462, 0.288, 5.347], [4.916, 3.97, 7.47], [6.044, 9.553, 19.862], [5.242, 2.211, 11.458], [9.313, 2.744, 8.645], [3.145, 5.447, 12.415], [0.502, 9.185, 8.085], [8.51, 8.853, 20.089], [4.668, 3.86, 21.99], [2.192, 2.105, 23.747], [5.001, 5.61, 23.801], [10.251, 2.102, 23.802], [2.192, 5.607, 23.748], [9.87, 8.248, 17.361], [5.824, 5.758, 17.586], [3.558, 9.106, 22.274], [7.441, 9.108, 23.746], [6.146, 7.356, 23.376], [0.894, 3.852, 23.377], [4.668, 0.358, 21.99], [2.141, 7.357, 21.789], [0.894, 7.353, 23.376], [10.324, 7.669, 12.336], [9.802, 0.467, 18.275], [0.897, 0.353, 23.377], [8.809, 9.106, 22.274], [8.54, 2.21, 20.082], [9.823, 2.428, 15.761], [9.921, 0.354, 21.989], [0.577, 3.716, 16.59], [7.391, 7.353, 21.789], [4.655, 7.319, 18.766], [2.192, 9.105, 23.747], [0.936, 6.163, 19.012], [7.442, 5.608, 23.749], [2.86, 1.327, 11.865], [2.476, 0.596, 18.612], [5.838, 3.531, 19.892], [4.521, 4.038, 18.393], [3.893, 2.296, 20.21], [2.42, 7.341, 19.69], [9.046, 3.967, 19.061], [3.557, 5.609, 22.275], [6.144, 0.356, 23.377], [5.0, 9.106, 23.801], [7.439, 2.105, 23.746], [1.032, 9.92, 18.107], [9.784, 7.384, 19.099], [10.252, 5.604, 23.799], [2.141, 3.856, 21.791], [0.733, 8.68, 19.683], [8.808, 2.103, 22.275], [8.808, 5.604, 22.274], [4.998, 2.109, 23.802], [6.096, 1.524, 19.274], [3.275, 5.607, 20.244], [7.378, 7.143, 18.167], [9.918, 3.852, 21.99], [7.492, -0.132, 17.536], [3.558, 2.108, 22.274], [7.391, 0.355, 21.79], [0.417, 3.335, 18.651], [6.143, 3.857, 23.378], [7.773, 0.304, 19.532], [7.388, 3.857, 21.791], [6.042, 5.554, 19.867], [2.141, 0.358, 21.79], [9.919, 7.355, 21.987], [6.531, 7.615, 19.908], [4.696, 1.741, 16.739], [7.131, 3.962, 18.222], [4.283, 0.323, 19.504], [8.938, 5.66, 20.097], [4.67, 7.358, 21.988], [10.251, 9.103, 23.801], [9.141, 0.615, 16.328], [9.197, 5.894, 14.754], [0.452, 6.246, 14.065], [3.463, 9.113, 20.233], [7.192, 0.498, 13.678], [7.768, 4.047, 15.557], [8.448, 7.708, 15.755], [3.448, -0.213, 12.826], [2.367, 3.812, 19.452], [7.481, 7.66, 13.503], [0.786, -0.142, 15.989], [10.461, 5.332, 10.87], [5.249, 4.248, 16.085], [2.613, 3.379, 17.009], [3.79, 6.25, 13.615], [9.35, 4.666, 17.148], [6.815, 6.154, 15.811], [2.493, 8.324, 17.728], [5.323, 7.516, 14.425], [5.12, 0.032, 13.049], [4.559, 7.256, 16.389], [1.248, 4.93, 15.228], [4.709, 9.765, 17.627], [5.981, 0.357, 16.554], [0.898, 7.944, 14.943]]}, "run_times": ["melt and quench of 2 cells with the learned potential PET-MAD, 64 runs (165 atoms): 2,120 to 9,281 s each on 4 vCPUs (AMD EPYC, Intel Xeon).", "r²SCAN relaxation, 128 runs (165 atoms): 113 to 1,138 s each on 16 vCPUs (AMD EPYC, Intel Xeon).", "HSE06 single point, 4 runs (165 atoms): 720 to 931 s each on 16 vCPUs (Intel Xeon)."]}